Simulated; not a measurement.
{"formula": "Sc3FeSi3", "space_group": "C2/m", "property": "Bader charges", "method": {"name": "r²SCAN, with Bader's analysis of the density", "program": "our DFT code", "known_error": "In our tests on over 100 crystals, our DFT code's and VASP's mean charges of an element differed by 0.01 e in the median, and by about 0.3 e at most, in perchlorates, where our DFT code's match a calculation with all the electrons."}, "notes": ["Sites are numbered by element in the order of the structure's list, and are given only where an element's atoms differ by 0.05 e or more.", "A Bader charge is not an oxidation state: in a salt it's usually smaller, and in an alloy it also counts how the atoms share the space.", "Our own script averages the atoms' charges, and gives any maximum of the density on a bond between two like atoms of a non-metal or metalloid to those atoms.", "Electrons between the atoms, as in an electride, count as an atom's unless the density has a maximum there.", "The remaining notes are on the crystal's structure and ground state.", "r²SCAN puts the magnetic metals Cr, Fe and Co too low in energy beside many of their compounds, so one that has been made can seem unstable, most of all where that element is among its competing phases.", "r²SCAN can give a metal moments that are too large, or that the real one lacks, and can choose the wrong order."], "values": {"mean_charges_e": {"Sc": 1.5, "Fe": -0.58, "Si": -1.31}, "charges_of_unlike_sites_e": {"Sc1": 1.53, "Sc2": 1.47, "Sc3": 1.5, "Si1": -0.82, "Si2": -1.54, "Si3": -1.56}, "mean_basin_volumes_Å3": {"Sc": 11.6, "Fe": 15.4, "Si": 22.7}}, "structure": {"cell": {"a": 9.893, "b": 3.977, "c": 12.861, "beta": 110.77}, "sites": [["Sc", "4i", 0.0251, 0, 0.3778], ["Sc", "4i", 0.1002, 0, 0.9204], ["Sc", "4i", 0.2457, 0, 0.2265], ["Fe", "4i", 0.2562, 0, 0.5879], ["Si", "4i", 0.365, 0, 0.4549], ["Si", "4i", 0.382, 0, 0.9251], ["Si", "4i", 0.4536, 0, 0.7618]], "relaxed_in": "r²SCAN", "starting_structure": "a calculated one from the Open Quantum Materials Database"}, "ground_state": {"method": "r²SCAN", "program": "our DFT code", "energy_above_hull_meV_per_atom": 2, "magnetic_order": "antiferromagnetic"}, "run_times": {"this_property": ["Our DFT code, r²SCAN single point with Bader charges (28 atoms, 256 k-points, spin-polarised): 2.0 min on 16 vCPUs (AMD EPYC)."]}}